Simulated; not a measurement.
{"material": "amorphous Ge₂₄As₁₉Si₁₃Se₃₄.₃Te₉.₇", "family": "chalcogenide glasses", "design": {"Ge": 24, "As": 19, "Sb": 0, "Si": 13, "Ga": 0, "chalcogens": {"Se": 78, "Te": 22}}, "nominal_atomic_percent": {"Ge": 24, "As": 19, "Si": 13, "Se": 34.32, "Te": 9.68}, "method": "A learned potential (a NEP fitted to r²SCAN-D3) cooled 16 melts of about 400 atoms from 1400 K at 0.5 K/ps in LAMMPS. The melts were cooled under 0.1 GPa, which was then released. The densities and neighbours are the potential's, at 300 K, over the 16 that stayed amorphous. The mean coordination counts an atom's neighbours, which lie within 1.18 times the sum of the covalent radii. The neighbours are counted in the same way. The rest are means over small cells, which the potential quenched faster. r²SCAN-D3 in the DFT code relaxed the atoms without spin, in a cell whose volume the potential had set, and HSE06 was run on the result. A gap lies between a cell's highest filled and lowest empty levels at Γ. The gap without tail states leaves about four orbitals per hundred atoms out of each band. The formation energy is from the elements' crystals, with no correction. The quench is many orders of magnitude faster than any real melt's, and the glass has no hydrogen or pores, so a deposited film may be denser or lighter. This composition may crystallise or unmix when it is really melted. In tests r²SCAN-D3 lowered the potential's resting cells by 20 to 75 meV/atom, so the potential's structures are approximate.", "check_against_measurements": {"summary": "This method's density was compared with 44 bulk chalcogenide glasses. It was 5% low on average and 12% low at worst, and a change between any two was off by 4.4% (root mean square). Between like glasses of one series it did no better than keeping the volume of an atom constant. The error follows the composition, for a reason that is unchecked. Ge–As–Se glasses with at most 25% Ge and at least 60% Se were 6 to 10% too light and GeS₂ 12%, while selenides with 33 to 40% Ge were within 2%, glasses with Ga within about 3%, and tellurides 0 to 5% too light. The number density is the same quantity over the known mean mass, so it has the same errors. No deposited film was compared, and nor was any gap, formation energy or coordination number.", "properties": {"density": {"bar": "met", "least_change_taken_as_resolved": "13%"}, "number density": {"bar": "met", "least_change_taken_as_resolved": "13%"}}}, "density_g_per_cm3": {"mean": 4.289, "standard_error": 0.008}, "atoms_per_nm3": {"mean": 34.545, "standard_error": 0.067}, "mean_coordination": {"mean": 2.95, "standard_error": 0.004}, "formation_energy_ev_per_atom": {"mean": -0.104, "standard_error": 0.006}, "r2scan_gap_ev": {"mean": 0.586, "standard_error": 0.089}, "r2scan_gap_without_tail_states_ev": {"mean": 1.446, "standard_error": 0.024}, "hse06_gap_ev": {"mean": 0.856, "standard_error": 0.116}, "hse06_gap_without_tail_states_ev": {"mean": 1.833, "standard_error": 0.031}, "each_glass_density_g_per_cm3": [4.318, 4.283, 4.222, 4.281, 4.258, 4.284, 4.352, 4.325, 4.31, 4.288, 4.29, 4.3, 4.307, 4.246, 4.277, 4.289], "neighbours": {"As": {"As": {"number": 1.089, "distance_angstrom": 2.501}, "Ge": {"number": 1.098, "distance_angstrom": 2.51}, "Si": {"number": 0.554, "distance_angstrom": 2.396}, "Se": {"number": 0.166, "distance_angstrom": 2.45}, "Te": {"number": 0.178, "distance_angstrom": 2.665}}, "Ge": {"As": {"number": 0.869, "distance_angstrom": 2.51}, "Ge": {"number": 0.711, "distance_angstrom": 2.543}, "Si": {"number": 0.059, "distance_angstrom": 2.436}, "Se": {"number": 1.414, "distance_angstrom": 2.474}, "Te": {"number": 0.651, "distance_angstrom": 2.708}}, "Si": {"As": {"number": 0.81, "distance_angstrom": 2.396}, "Ge": {"number": 0.109, "distance_angstrom": 2.436}, "Si": {"number": 0.067, "distance_angstrom": 2.324}, "Se": {"number": 2.748, "distance_angstrom": 2.297}, "Te": {"number": 0.264, "distance_angstrom": 2.533}}, "Se": {"As": {"number": 0.092, "distance_angstrom": 2.45}, "Ge": {"number": 0.989, "distance_angstrom": 2.474}, "Si": {"number": 1.041, "distance_angstrom": 2.297}, "Te": {"number": 0.001, "distance_angstrom": 2.679}}, "Te": {"As": {"number": 0.35, "distance_angstrom": 2.665}, "Ge": {"number": 1.613, "distance_angstrom": 2.708}, "Si": {"number": 0.355, "distance_angstrom": 2.533}, "Se": {"number": 0.003, "distance_angstrom": 2.679}, "Te": {"number": 0.019, "distance_angstrom": 2.935}}}, "small_cells": {"asked": 6, "relaxed": 6, "with_hse06": 6, "whose_relaxation_ended_early": 0, "with_crystalline_order": 0}, "run_times": ["a learned potential's quench at 0.5 K/ps in LAMMPS, 4 melts to a run, 4 runs (399 to 401 atoms): 6,719 to 6,916 s each on 4 vCPUs (AMD EPYC).", "a learned potential's quench of 6 small cells in LAMMPS (83 atoms): 254 s on 4 vCPUs (AMD EPYC).", "r²SCAN-D3 relaxation, 6 runs (78 to 84 atoms): 83 to 316 s each on 16 vCPUs (AMD EPYC, Intel Xeon).", "r²SCAN-D3 single point, 6 runs (78 to 84 atoms): 10 to 17 s each on 16 vCPUs (AMD EPYC, Intel Xeon).", "HSE06 single point, 6 runs (78 to 84 atoms): 31 to 65 s each on 16 vCPUs (AMD EPYC, Intel Xeon)."]}